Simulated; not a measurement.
{"formula": "Ba3(BO3)P", "space_group": "P6_3/mmc", "property": "point defect", "of": {"defect": "Ba vacancy", "site": ["Ba", "4f", "1/3", "2/3", 0.5989]}, "method": {"name": "DD-RSH-CAM supercell at one k-point, with the atoms held where r²SCAN left them after a search in PBEsol, and corrected for its size", "program": "VASP 6.6.1, with our DFT code for the band gap and the permittivities, and pydefect 0.10.1 for the correction", "known_error": "This sort of defect wasn't checked systematically, but donors' levels deeper than 0.1 eV were 0.4 eV from measured ones on average, and anion vacancies' 0.2 eV."}, "notes": ["VASP then ran DD-RSH-CAM on four of the defect's structures and on the perfect cell, with the atoms held. Those are the states that were stable in r²SCAN or might become so, and the hybrid hasn't tested any other charge. The valence-band top is the perfect cell's highest level, moved by r²SCAN's step from its k-point to the true top, and the gap of 2.9 eV is DD-RSH-CAM's by our DFT code. DD-RSH-CAM's share of exact exchange falls from 100% at short range to 21% at long range, which is the inverse of the crystal's electronic permittivity, and is half way between at 0.4 Å.", "Only the nearest neighbours are listed, so longer bonds may be left out.", "In our tests on nine oxides of Zn, Cd or main-group metals, DD-RSH-CAM's gap was always wider than the measured one, by 0.7 eV on average. So this gap may be too wide, and levels may lie nearer one edge or both than is given.", "The remaining notes are on the crystal's structure and ground state.", "The gap in r²SCAN is typically 20 to 30% too narrow, by our tests."], "caution": "Some of these results are doubtful; see the notes after them.", "structure": {"cell": {"a": 5.515, "c": 13.615}, "sites": [["Ba", "2b", 0, 0, 0.25], ["Ba", "4f", "1/3", "2/3", 0.5989], ["B", "2c", "1/3", "2/3", 0.25], ["P", "2a", 0, 0, 0], ["O", "6h", 0.4785, 0.957, 0.25]], "relaxed_in": "r²SCAN", "starting_structure": "a measured one from the Crystallography Open Database"}, "values": {"host_band_gap_eV": 2.88, "stable_charges": null, "transition_levels": [{"charges": "+1/-1", "above_valence_band_eV": null, "below_conduction_band_eV": null}, {"charges": "-1/-2", "above_valence_band_eV": 0.6, "below_conduction_band_eV": 2.28}]}, "ground_state": {"method": "r²SCAN", "program": "our DFT code", "energy_above_hull_meV_per_atom": 0, "magnetic_order": "none"}, "notes_on_the_results": {"notes": ["Charges from +4 to −2 were calculated, in a supercell of 48 atoms whose images lie 9.6 Å apart. There, at one mean-value k-point, away from Γ, VASP relaxed 27 defect structures with PBEsol, and then, with r²SCAN, the best at each charge that the defect held. A relaxation stops, often at its first step in the second functional, once it is predicted to gain under 4 meV more in the first or 8 meV in the second, and that gain is counted. One that runs out of steps may have up to 50 meV left. The size correction (after Kumagai and Oba) uses a static permittivity of 14.5 to 15.4 by axis. Of two sites it is on the one that is lowest at a charge of −2, by 0.69 eV in PBEsol. Its other charges were started only there, and on another site its levels may differ.", "As the Fermi level rises through the gap, the defect's charge seems to go from +1 to −1, then −2. (+1/−1) isn't settled: at a charge of 0, a further hole may well be held like the one before it, but this method can't show by how much. Whatever that state's energy, the charges +1 and −1 cross 0.07 eV above the valence-band top and 2.81 eV below the conduction-band bottom, so the acceptor level is at least that deep. The charge of +1 may not be stable at all, since the state at a charge of 0 may lie lower. (−1/−2) lies 0.60 eV above the valence-band top and 2.28 eV below the conduction-band bottom.", "Counting from the valence-band top, the study from r²SCAN's energies, in HSE06's gap of 2.3 eV, has (0/−1) not settled; (−1/−2) at 0.55 eV. That puts (−1/−2) 1.72 eV below HSE06's conduction-band bottom. That study's energy at a charge of −1 isn't plain r²SCAN's, whose self-interaction tends to spread a carrier. The trapped hole's energy is taken from its orbital, as calculated in the same structure without that carrier.", "At a charge of −2, its 3 nearest O (at first 2.73 Å away) move about 0.35 Å outwards. At a charge of −1, with one unpaired electron and 56% of the atoms' spin on one P, its 3 nearest O (at first 2.73 Å away) move about 0.4 Å outwards. At a charge of +1, with one unpaired electron and 64% of the atoms' spin on five Ba and one P, one P atom nearby moves 3.5 Å, into the empty site, and then has 2 P at 2.37 Å.", "With self-interaction taken out, the study in r²SCAN traps a hole 0.55 eV from the valence-band top, at a charge of −1. Methods can differ by half an eV or more on such a carrier, even on one structure.", "At a charge of +4 at least one starting structure didn't settle, or rearranged the whole cell, and is left out. At a charge of 0 or above, the vacancy's holes can bond the anions around it in many ways. So further starting structures brought those anions together, or moved one towards the empty site. The most promising new structures, if any, were also relaxed in r²SCAN, and count where it finds them clearly lower. A still lower one isn't ruled out.", "These further numbers aren't settled. By DD-RSH-CAM's own states, at +1, 0, −1 and −2, (0/−1) lies 1.40 eV inside the valence band."]}, "run_times": {"this_property": ["Our DFT code, r²SCAN DFPT permittivity and Born charges with their ground state (16 atoms, 50 k-points, further k-points of its own for the field's response): 30 s on 16 vCPUs (AMD EPYC).", "Our DFT code, RPA@r²SCAN dielectric matrix at one q-point with its ground state (16 atoms, 4 k-points, 1,496 empty bands, 150 eV screening cutoff): 76 s on 16 vCPUs (Intel Xeon).", "Our DFT code, DD-RSH-CAM single point (16 atoms, 32 k-points): 41 s on 16 vCPUs (AMD EPYC).", "Our DFT code, DD-RSH-CAM's screened stand-in single point with band energies (16 atoms, 32 k-points, bands at 1 k-point): 53 s on 16 vCPUs (AMD EPYC).", "Our DFT code, r²SCAN single point (16 atoms, 32 k-points): 7 s on 4 vCPUs (AMD EPYC).", "Our DFT code, HSE06 single point with band energies (16 atoms, 32 k-points, bands at 1 k-point): 40 s on 16 vCPUs (AMD EPYC).", "Our DFT code, r²SCAN single point with band energies (16 atoms, 81 k-points, bands at 4 k-points): 11 s on 4 vCPUs (AMD EPYC).", "Our DFT code, r²SCAN DFPT Γ-point phonons, permittivity and Born charges with their ground state (16 atoms, 50 k-points, further k-points of its own for the field's response): 51 s on 16 vCPUs (AMD EPYC).", "pydefect, finite-size charge corrections, 40 runs: 2 to 8 s each on 4 vCPUs, summing to 1.8 min.", "Its runs, timed or not, include those on the perfect crystal, and the semilocal search for the defect's structures."]}}